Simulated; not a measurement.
{"formula": "VFe11Si4", "space_group": "R-3m", "property": "Bader charges", "method": {"name": "r²SCAN, with Bader's analysis of the density", "program": "our DFT code", "known_error": "In our tests on over 100 crystals, our DFT code's and VASP's mean charges of an element differed by 0.01 e in the median, and by about 0.3 e at most, in perchlorates, where our DFT code's match a calculation with all the electrons."}, "notes": ["Sites are numbered by element in the order of the structure's list, and are given only where an element's atoms differ by 0.05 e or more.", "A Bader charge is not an oxidation state: in a salt it's usually smaller, and in an alloy it also counts how the atoms share the space.", "Our own script averages the atoms' charges, and gives any maximum of the density on a bond between two like atoms of a non-metal or metalloid to those atoms.", "Electrons between the atoms, as in an electride, count as an atom's unless the density has a maximum there.", "The remaining notes are on the crystal's structure and ground state.", "r²SCAN puts the magnetic metals Cr, Fe and Co too low in energy beside many of their compounds, so one that has been made can seem unstable, most of all where that element is among its competing phases.", "r²SCAN can give a metal moments that are too large, or that the real one lacks, and can choose the wrong order."], "values": {"mean_charges_e": {"V": 1.01, "Fe": -0.04, "Si": -0.16}, "charges_of_unlike_sites_e": {"Fe1": 0.23, "Fe2": -0.12, "Fe3": -0.06, "Fe4": 0.25, "Fe5": -0.35, "Fe6": -0.02}, "mean_basin_volumes_Å3": {"V": 8.9, "Fe": 10.8, "Si": 12.5}}, "structure": {"cell": {"a": 3.975, "c": 38.851}, "sites": [["V", "3a", 0, 0, 0], ["Fe", "3b", 0, 0, 0.5], ["Fe", "6c", 0, 0, 0.0623], ["Fe", "6c", 0, 0, 0.1879], ["Fe", "6c", 0, 0, 0.25], ["Fe", "6c", 0, 0, 0.3134], ["Fe", "6c", 0, 0, 0.4371], ["Si", "6c", 0, 0, 0.1252], ["Si", "6c", 0, 0, 0.3746]], "relaxed_in": "r²SCAN", "starting_structure": "a guess, made by putting other elements into another crystal's structure, and relaxing or resizing it with learned potentials"}, "ground_state": {"method": "r²SCAN", "program": "our DFT code", "energy_above_hull_meV_per_atom": 17, "magnetic_order": "antiferromagnetic"}, "run_times": {"this_property": ["Our DFT code, r²SCAN single point with Bader charges (32 atoms, 784 k-points, spin-polarised): 2.2 min on 16 vCPUs (AMD EPYC)."]}}